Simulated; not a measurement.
{"material": "monolayer antimonene on ZrSiTe", "family": "contacts to monolayer semiconductors", "design": {"channel": "antimonene", "contact": "ZrSiTe", "face": null}, "system": "monolayer antimonene on ZrSiTe", "channel": "antimonene", "contact": "ZrSiTe", "contact_structure": "ZrSiS type", "contact_face": "(001)", "method": "One unstrained sheet on a slab of the contact, relaxed in r²SCAN+rVV10 by our DFT code, with 0.1 eV of Gaussian smearing, from a structure that the learned potential PET-MAD had chosen and relaxed. The free sheet's HSE06 band edges, with spin–orbit shifts from r²SCAN in VASP, are placed by the electrostatic potential at the sheet's innermost atoms. The values are the cells' weighted mean.", "check_against_measurements": {"summary": "Against published spectra of 18 monolayers on clean conductors (such as those of Bruix et al.), hole barriers were 0.20 eV off (root mean square, and 0.64 at worst), and the change from one channel to another 0.13 eV off, while three monolayer transistors' electron barriers (Xing et al. and Liu et al.) were 0.16 to 0.63 eV under the calculated ones. The change from one contact to another is much less sure: in those spectra it was 0.23 eV off, no better than predicting no change (0.20), and in devices, mostly of thicker flakes that were calculated as one sheet, it was 0.34 eV off against 0.42, a gain that rests on one laboratory's series, with only 5 of 14 large calculated changes measured at half their size or more. One more measured contact gave no result, as its relaxation didn't settle. A later comparison, with one spectrum each of MoSSe, WSSe, PtTe₂, phosphorene, arsenene and PbI₂ (such as that of Sakano et al.), was worse: their hole barriers were 0.38 eV off (0.73 for phosphorene), and a change of channel 0.41 eV, against 0.73 for predicting none. Beyond those, only the dichalcogenides of Mo and W, PtSe₂, InSe and GaSe were compared. The other properties, the metallic compounds and most of the other contacts weren't.", "properties": {"electron barrier": {"bar": "missed, with an error of 0.23 eV in a change of contact in spectra, against 0.20 for predicting no change, though it met the bar in devices and, over all the spectra, for a change of channel", "least_change_taken_as_resolved": "0.45 eV"}, "hole barrier": {"bar": "missed, with an error of 0.23 eV in a change of contact in spectra, against 0.20 for predicting no change, though it met the bar in devices and, over all the spectra, for a change of channel", "least_change_taken_as_resolved": "0.45 eV"}}, "failed": {"a barrier's change between two contacts, against spectra": "an error in a change of 0.23 eV, against a bar of 0.40 and 0.20 for predicting no change, though it beat that against devices"}}, "limits": "This is an ideal, clean and static contact to an undoped sheet, unlike a metal that is evaporated straight onto one. The free sheet's edges are moved rigidly, which leaves out the contact's screening of the gap and the mixing of their states. Barriers read from transistors can be far lower. Only pure Fe, Co and Ni have spin, and no charge density wave is looked for, though a contact's free top layer can relax into one. The sheet can shift one thin slab's work function by up to about 0.3 eV.", "definitions": "The electron barrier is the sheet's conduction edge less the Fermi level, and the hole barrier the Fermi level less its valence edge. The spacing is between the two facing planes of atoms. The work of separation parts the two without letting either relax.", "free_sheet": {"structure": "buckled honeycomb", "lattice_A": [4.071, 4.071], "ionisation_energy_eV": 4.9, "electron_affinity_eV": 3.431}, "values": {"electron_barrier_eV": 1.421, "hole_barrier_eV": 0.048, "work_function_of_slab_underside_eV": 4.89, "vacuum_level_change_on_adding_sheet_eV": -0.028, "rigid_work_of_separation_J_per_m2": 0.259, "spacing_between_outer_planes_A": 3.582}, "cells": [{"contact_thickness": "1 layer", "contact_strains": [0.0283, -0.0327], "area_A2": 229.6, "weight": 1, "values": {"electron_barrier_eV": 1.421, "hole_barrier_eV": 0.048, "work_function_of_slab_underside_eV": 4.89, "vacuum_level_change_on_adding_sheet_eV": -0.028, "rigid_work_of_separation_J_per_m2": 0.259, "spacing_between_outer_planes_A": 3.582}, "largest_force_eV_per_A": 0.003, "structure_from_learned_potential": {"cell_A": [[8.141, 0.0, 0.0], [0.0, 28.202, 0.0], [0.0, 0.0, 26.596]], "symbols": ["Sb", "Sb", "Sb", "Sb", "Sb", "Sb", "Sb", "Sb", "Sb", "Sb", "Sb", "Sb", "Sb", "Sb", "Sb", "Sb", "Sb", "Sb", "Sb", "Sb", "Sb", "Sb", "Sb", "Sb", "Sb", "Sb", "Sb", "Sb", "Sb", "Sb", "Sb", "Sb", "Te", "Te", "Te", "Te", "Te", "Te", "Te", "Te", "Te", "Te", "Te", "Te", "Te", "Te", "Te", "Te", "Te", "Zr", "Zr", "Zr", "Zr", "Zr", "Zr", "Zr", "Zr", "Zr", "Zr", "Zr", "Zr", "Zr", "Zr", "Zr", "Zr", "Zr", "Si", "Si", "Si", "Si", "Si", "Si", "Si", "Si", "Si", "Si", "Si", "Si", "Si", "Si", "Si", "Si", "Si", "Si", "Si", "Si", "Si", "Si", "Si", "Si", "Si", "Si", "Si", "Si", "Si", "Si", "Si", "Si", "Si", "Si", "Zr", "Zr", "Zr", "Zr", "Zr", "Zr", "Zr", "Zr", "Zr", "Zr", "Zr", "Zr", "Zr", "Zr", "Zr", "Zr", "Zr", "Te", "Te", "Te", "Te", "Te", "Te", "Te", "Te", "Te", "Te", "Te", "Te", "Te", "Te", "Te", "Te", "Te"], "positions_A": [[7.13, 15.27, 17.526], [9.163, 16.363, 19.236], [11.147, 15.274, 17.473], [13.192, 16.347, 19.184], [9.115, 18.784, 17.697], [11.154, 19.878, 19.394], [7.016, 22.261, 17.898], [9.049, 23.429, 19.544], [13.235, 18.817, 17.721], [15.261, 19.861, 19.463], [11.111, 22.314, 17.878], [13.133, 23.397, 19.596], [8.959, 25.768, 17.889], [10.988, 26.944, 19.533], [6.842, 29.237, 17.727], [8.869, 30.481, 19.327], [13.035, 25.723, 17.922], [15.06, 26.987, 19.505], [10.931, 29.213, 17.778], [12.968, 30.512, 19.325], [8.882, 32.753, 17.57], [10.937, 34.02, 19.124], [6.902, 36.332, 17.381], [8.967, 37.521, 18.992], [12.938, 32.744, 17.517], [14.961, 34.028, 19.102], [10.982, 36.297, 17.368], [13.008, 37.555, 18.98], [9.074, 39.891, 17.37], [11.107, 41.065, 19.034], [13.114, 39.919, 17.344], [15.172, 41.026, 19.027], [6.724, 3.322, 14.071], [3.371, 1.673, 14.028], [0.02, -0.003, 14.067], [5.277, 6.64, 14.061], [1.939, 4.985, 14.023], [7.179, 11.604, 14.05], [3.833, 9.953, 14.058], [0.493, 8.292, 14.041], [5.729, 14.917, 14.033], [2.391, 13.264, 14.059], [7.653, 19.904, 14.07], [4.296, 18.232, 14.027], [0.948, 16.579, 14.071], [6.224, 23.231, 14.059], [2.874, 21.548, 14.034], [4.798, 26.558, 14.045], [1.45, 24.872, 14.051], [4.332, 4.149, 12.649], [0.966, 2.486, 12.654], [5.767, 0.832, 12.655], [2.887, 7.465, 12.647], [7.67, 5.804, 12.656], [4.784, 12.436, 12.651], [1.44, 10.779, 12.654], [6.229, 9.122, 12.656], [3.339, 15.752, 12.649], [-0.001, 14.095, 12.658], [5.272, 20.733, 12.654], [1.903, 19.068, 12.652], [6.705, 17.414, 12.657], [3.838, 24.052, 12.652], [0.477, 22.388, 12.658], [2.403, 27.37, 12.654], [7.193, 25.713, 12.66], [5.034, 2.485, 10.524], [1.679, 0.825, 10.526], [6.469, 27.369, 10.527], [3.596, 5.802, 10.522], [0.243, 4.144, 10.526], [5.507, 10.78, 10.525], [2.156, 9.121, 10.523], [6.946, 7.463, 10.526], [4.067, 14.097, 10.523], [0.716, 12.438, 10.526], [5.984, 19.074, 10.526], [2.629, 17.414, 10.523], [7.42, 15.756, 10.528], [4.55, 22.392, 10.525], [1.195, 20.732, 10.526], [3.115, 25.71, 10.525], [7.903, 24.051, 10.528], [5.995, 4.981, 10.541], [2.642, 3.322, 10.542], [7.431, 1.663, 10.542], [4.555, 8.298, 10.541], [1.203, 6.638, 10.542], [6.465, 13.272, 10.543], [3.113, 11.613, 10.542], [7.904, 9.955, 10.543], [5.027, 16.589, 10.543], [1.673, 14.929, 10.542], [6.946, 21.567, 10.542], [3.591, 19.907, 10.542], [0.237, 18.247, 10.542], [5.513, 24.888, 10.543], [2.157, 23.226, 10.543], [4.078, 28.206, 10.543], [0.724, 26.545, 10.543], [6.705, 3.318, 8.412], [3.352, 1.659, 8.412], [0.0, 0.0, 8.412], [5.268, 6.636, 8.412], [1.916, 4.977, 8.412], [7.184, 11.613, 8.412], [3.831, 9.954, 8.412], [0.479, 8.295, 8.412], [5.747, 14.93, 8.412], [2.394, 13.272, 8.412], [7.662, 19.907, 8.412], [4.31, 18.248, 8.412], [0.958, 16.59, 8.412], [6.226, 23.225, 8.412], [2.873, 21.566, 8.412], [4.789, 26.543, 8.412], [1.437, 24.884, 8.412], [4.31, 4.147, 7.0], [0.958, 2.488, 7.0], [5.747, 0.83, 7.0], [2.873, 7.465, 7.0], [7.662, 5.806, 7.0], [4.789, 12.442, 7.0], [1.437, 10.783, 7.0], [6.226, 9.124, 7.0], [3.352, 15.76, 7.0], [0.0, 14.101, 7.0], [5.268, 20.737, 7.0], [1.916, 19.078, 7.0], [6.705, 17.419, 7.0], [3.831, 24.055, 7.0], [0.479, 22.396, 7.0], [2.394, 27.373, 7.0], [7.184, 25.714, 7.0]]}, "structure_after_dft": {"cell_A": [[8.141, 0.0, 0.0], [0.0, 28.202, 0.0], [0.0, 0.0, 26.596]], "symbols": ["Sb", "Sb", "Sb", "Sb", "Sb", "Sb", "Sb", "Sb", "Sb", "Sb", "Sb", "Sb", "Sb", "Sb", "Sb", "Sb", "Sb", "Sb", "Sb", "Sb", "Sb", "Sb", "Sb", "Sb", "Sb", "Sb", "Sb", "Sb", "Sb", "Sb", "Sb", "Sb", "Te", "Te", "Te", "Te", "Te", "Te", "Te", "Te", "Te", "Te", "Te", "Te", "Te", "Te", "Te", "Te", "Te", "Zr", "Zr", "Zr", "Zr", "Zr", "Zr", "Zr", "Zr", "Zr", "Zr", "Zr", "Zr", "Zr", "Zr", "Zr", "Zr", "Zr", "Si", "Si", "Si", "Si", "Si", "Si", "Si", "Si", "Si", "Si", "Si", "Si", "Si", "Si", "Si", "Si", "Si", "Si", "Si", "Si", "Si", "Si", "Si", "Si", "Si", "Si", "Si", "Si", "Si", "Si", "Si", "Si", "Si", "Si", "Zr", "Zr", "Zr", "Zr", "Zr", "Zr", "Zr", "Zr", "Zr", "Zr", "Zr", "Zr", "Zr", "Zr", "Zr", "Zr", "Zr", "Te", "Te", "Te", "Te", "Te", "Te", "Te", "Te", "Te", "Te", "Te", "Te", "Te", "Te", "Te", "Te", "Te"], "positions_A": [[7.102, 15.259, 17.536], [9.132, 16.356, 19.224], [11.113, 15.269, 17.483], [13.164, 16.34, 19.168], [9.092, 18.768, 17.7], [11.115, 19.877, 19.384], [7.021, 22.247, 17.882], [9.027, 23.434, 19.523], [13.193, 18.812, 17.732], [15.235, 19.854, 19.431], [11.089, 22.31, 17.889], [13.137, 23.384, 19.554], [8.974, 25.778, 17.894], [11.016, 26.935, 19.512], [6.869, 29.246, 17.719], [8.897, 30.481, 19.303], [13.058, 25.719, 17.916], [15.069, 26.996, 19.478], [10.958, 29.206, 17.781], [12.991, 30.524, 19.284], [8.904, 32.75, 17.562], [10.962, 34.008, 19.093], [6.904, 36.354, 17.39], [8.979, 37.498, 18.998], [12.952, 32.744, 17.484], [14.97, 34.025, 19.055], [10.984, 36.289, 17.368], [12.997, 37.564, 18.961], [9.065, 39.869, 17.399], [11.084, 41.071, 19.037], [13.085, 39.935, 17.357], [15.155, 41.015, 19.018], [6.726, 3.322, 14.072], [3.37, 1.674, 14.034], [0.018, -0.002, 14.066], [5.281, 6.64, 14.06], [1.939, 4.988, 14.025], [7.175, 11.611, 14.039], [3.832, 9.952, 14.045], [0.493, 8.299, 14.031], [5.724, 14.923, 14.033], [2.384, 13.265, 14.053], [7.642, 19.908, 14.074], [4.29, 18.235, 14.029], [0.939, 16.584, 14.071], [6.216, 23.233, 14.062], [2.865, 21.552, 14.041], [4.794, 26.557, 14.048], [1.442, 24.874, 14.055], [4.33, 4.15, 12.658], [0.966, 2.489, 12.663], [5.762, 0.835, 12.665], [2.887, 7.464, 12.652], [7.668, 5.808, 12.663], [4.777, 12.443, 12.655], [1.438, 10.779, 12.657], [6.225, 9.128, 12.659], [3.332, 15.757, 12.656], [-0.007, 14.097, 12.664], [5.263, 20.737, 12.663], [1.897, 19.073, 12.664], [6.697, 17.417, 12.664], [3.831, 24.055, 12.662], [0.47, 22.393, 12.669], [2.4, 27.372, 12.662], [7.188, 25.716, 12.669], [5.034, 2.488, 10.524], [1.68, 0.829, 10.525], [6.468, 27.373, 10.527], [3.597, 5.805, 10.522], [0.244, 4.147, 10.525], [5.506, 10.783, 10.523], [2.157, 9.124, 10.522], [6.947, 7.465, 10.524], [4.066, 14.101, 10.522], [0.716, 12.442, 10.524], [5.982, 19.077, 10.526], [2.627, 17.419, 10.524], [7.418, 15.759, 10.526], [4.548, 22.396, 10.525], [1.193, 20.736, 10.526], [3.114, 25.713, 10.525], [7.901, 24.054, 10.528], [5.995, 4.98, 10.544], [2.642, 3.321, 10.545], [7.43, 1.661, 10.546], [4.554, 8.296, 10.542], [1.203, 6.638, 10.544], [6.461, 13.271, 10.545], [3.11, 11.612, 10.542], [7.903, 9.954, 10.544], [5.021, 16.587, 10.546], [1.668, 14.928, 10.544], [6.94, 21.566, 10.547], [3.584, 19.904, 10.547], [0.232, 18.247, 10.546], [5.509, 24.886, 10.548], [2.152, 23.223, 10.548], [4.077, 28.205, 10.547], [0.721, 26.544, 10.547], [6.705, 3.318, 8.406], [3.352, 1.659, 8.406], [0.0, 0.0, 8.406], [5.268, 6.636, 8.406], [1.916, 4.977, 8.406], [7.184, 11.613, 8.406], [3.831, 9.954, 8.406], [0.479, 8.295, 8.406], [5.747, 14.93, 8.406], [2.394, 13.272, 8.406], [7.662, 19.907, 8.406], [4.31, 18.248, 8.406], [0.958, 16.59, 8.406], [6.226, 23.225, 8.406], [2.873, 21.566, 8.406], [4.789, 26.543, 8.406], [1.437, 24.884, 8.406], [4.31, 4.147, 7.02], [0.958, 2.488, 7.02], [5.747, 0.83, 7.02], [2.873, 7.465, 7.02], [7.662, 5.806, 7.02], [4.789, 12.442, 7.02], [1.437, 10.783, 7.02], [6.226, 9.124, 7.02], [3.352, 15.76, 7.02], [0.0, 14.101, 7.02], [5.268, 20.737, 7.02], [1.916, 19.078, 7.02], [6.705, 17.419, 7.02], [3.831, 24.055, 7.02], [0.479, 22.396, 7.02], [2.394, 27.373, 7.02], [7.184, 25.714, 7.02]]}}], "notes_on_the_results": {"notes": ["the atoms of the sheet's lowest plane lie from 3.31 to 3.87 Å over the contact's top plane, and the barriers are means over places that differ by up to 0.03 eV"]}, "run_times": ["starting structure from the learned potential PET-MAD (134 atoms): 79 s on 16 vCPUs (AMD EPYC).", "r²SCAN+rVV10 relaxation in our DFT code (134 atoms): 987 s on 60 vCPUs (Intel Xeon).", "r²SCAN+rVV10 single point in our DFT code (134 atoms): 391 s on 60 vCPUs (Intel Xeon).", "r²SCAN+rVV10 single points on the whole and its two parts in our DFT code (134 atoms): 273 s on 60 vCPUs (Intel Xeon)."]}